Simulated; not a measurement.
{"property": "core-level binding energies and their shifts (XPS)", "surface": "Si₀.₅Ge₀.₅(100), with OH on each dimer's Si and H on its Ge, on alternate sides of the row", "species": "What this step leaves on the surface.", "step": "First ligand exchange, on Si₀.₅Ge₀.₅(100), with OH on each dimer's Si and H on its Ge, on alternate sides of the row: TiCl₄ binds at O–H and loses Cl as HCl", "equation": "O–H* + TiCl₄ → O–TiCl₃* + HCl", "notation": "A star marks what is bound to the surface.", "molecules": ["TiCl₄, titanium tetrachloride", "HCl, hydrogen chloride"], "structure_from": "r²SCAN+rVV10 in our DFT code relaxed it, after a search with a learned potential. In that functional the step's energy is -0.48 eV, where a negative one is downhill. That doesn't show that the step occurs, and the product may have lower forms.", "series": ["Core levels after a step on several surfaces: TiCl₄ binds at X–H and loses Cl as HCl, changing the surface", "Core levels after a step on Si₀.₅Ge₀.₅(100), with OH on each dimer's Si and H on its Ge, on alternate sides of the row: MCl₄ binds at O–H and loses Cl as HCl, changing the central atom M", "Core levels after a step on Si₀.₅Ge₀.₅(100), with OH on each dimer's Si and H on its Ge, on alternate sides of the row: TiL₄ binds at O–H and loses L as HL, changing the ligand L"], "slab": "The slab was cut from the bulk crystal, with 7 atomic layers and an H-capped back. The lowest 2 layers and their H are held. The best arrangements from annealing with the learned potential PET-MAD-S were at most 0.01 eV lower in DFT. Here its cell has 28 Si, 28 Ge, 4 O, 23 H, Ti and 3 Cl in all, on 1.22 nm², which makes 0.82 of the added species per nm². The alloy is one random arrangement, with each layer half Ge and every dimer Si–Ge, whereas Ge gathers at a real face.", "definition": "A binding energy is the energy that takes one electron out of that atom's core shell, with the other electrons relaxed and the nuclei held, as in the main line of an X-ray photoelectron spectrum (XPS). It counts from the clean face's vacuum level, with the substrate's own lines held where they are on the clean face, as spectra are aligned in practice. A measured spectrum counts from the sample's Fermi level, and so lies several eV lower, so it's the distances between the lines here, the substrate's included, that compare with one. A shift is this line less the other, so that a positive one is a higher binding energy. Its initial-state part is the change in the depth of the shell's Kohn–Sham level without a hole, and its final-state part is the rest, which is negative where the hole is better screened. Satellites, multiplets and vibrations are left out.", "method": "Plane-wave PAW DFT in VASP 6.6.1, in r²SCAN, HSE06 and PBEsol, all on that one structure, with a cutoff of 450 eV, real-space projectors, Gaussian smearing of 0.05 eV, a shifted 2×2 mesh, and the Coulomb kernel cut off across the vacuum. The PAW files are Si_GW, Ge_d, O, H, Ti_sv and Cl_GW. Each energy is the difference of two self-consistent total energies, with and without the hole (ΔSCF). The hole is spherical and has no spin, and the rest of the core is frozen. The runs have no spin. The electron leaves the slab. Our own classical correction turns the thin slab, with a hole in every cell, into a thick solid with one hole. It treats the hole as a charge in a layered dielectric (after Komsa and Pasquarello, Phys. Rev. Lett. 110, 095505, 2013), whose permittivity is the slab's own answer to a field in r²SCAN. With a hole the bands' fillings are held, with few or no empty bands, so VASP's warnings of too few bands and of their order are expected. The energy is minimised until a step gains under 3 meV, or for at most 16 steps (twice, if those still gain over 30), in PBEsol from the ground state's orbitals, and then in each other functional from the last one's. That aims at the state which grows out of the ground state, though where the hole pulls an empty level down, electrons can drift into it. Ge's 3d shell is in the valence, so a hole in its 3p shell stands in for one in 3d. HSE06 took one point of that mesh, plus r²SCAN's change from there to the whole mesh. Charges are Bader's, from critic2, and count the hole's own. They're only a rough guide to a shift, since a hole makes its atom's basin swell, and the border between two atoms of one element moves easily. So a species' gain of Bader electrons overstates what the hole draws from the slab, most of all where its atom is bonded to the surface. A bond here is a distance within about 0.4 Å of the sum of two covalent radii.", "scale": "The calculation gives only differences, so each functional is made to match one measured line of each element, which no shift depends on: Ti 2p3/2 at 453.8 eV from the Fermi level in titanium (as given by the X-Ray Data Booklet), with HSE06 made to match r²SCAN on TiCl4 gas instead; Cl 2p3/2 at 207.39 eV in HCl gas (as given by Beach, 1985); O 1s at 539.9 eV in H2O gas (as given by Ozaki et al., 2016); Ge 3d5/2 at 36.85 eV in GeH4 gas (our estimate from the unresolved doublet's 36.9 eV in Perry and Jolly, 1973, on a later calibration); Si 2p3/2 at 107.1 eV in SiH4 gas (our estimate from the 107.3 eV that Ozaki et al., 2016 give for Si 2p, which we take for the doublet's centre). ", "known_errors": "Our lab check was on bare and ended faces of Si, Ge, diamond and SiC, small organic molecules on Si and Ge, and bare III–V faces. r²SCAN missed 31 measured shifts between two lines of one element in one sample by 0.12 eV on average, or 25% of their mean size (HSE06 by 0.12 eV and PBEsol by 0.14 eV), and by 0.6 at most, and had the right sign in 24 of the 25 of 0.2 eV or more. It missed 6 distances between lines of unlike elements by 0.17 eV on average, or 0.06% (HSE06 by 0.16 eV and PBEsol by 0.24 eV), and by 0.3 at most. In a change of those from one species or surface to another it missed by 0.23 eV, or 25% of the changes' mean size. That met our own marks. It had no case like this one, with such a species on this sort of substrate, so these values' errors may be larger. A transition metal's own line in a compound is less sure: r²SCAN missed 6 measured shifts of Ti, Cr, Fe and Co between gases by 0.45 eV on average, or 18% (HSE06 by 0.30 eV). The scale of Ti is set in a metallic crystal, and carries over to other materials less well. On such scales r²SCAN's binding energies of gases were off from measurements by -0.1 to +0.1 eV for Sn, -1.2 to -0.3 eV for Ti, -1.1 to -0.3 eV for Cr, +0.3 to +0.4 eV for Fe and +0.2 to +0.9 eV for Co (at most 0.3%), and no other element was tested. A distance between such a line and another element's has that error too, and shifts between like compounds should be surer. On the molecules by which we chose the PAW files, r²SCAN's shifts differed on average from those of all-electron PySCF, whose whole core relaxes, by 0.09 eV for Ti (3%; 3 molecules; 0.10 eV in the final-state part alone), 0.09 eV for Cl (3%; 7 molecules; 0.03 eV in the final-state part alone), 0.03 eV for O (2%; 8 molecules; 0.05 eV in the final-state part alone), 0.04 eV for Ge (1%; 5 molecules; 0.10 eV in the final-state part alone) and 0.18 eV for Si (7%; 6 molecules; 0.11 eV in the final-state part alone). In tests on a few insulators and semiconductors, a line moved by 0.03 eV on average and 0.16 at most with the holes twice as far apart, at the same coverage (21 holes, in PBEsol); by 0.03 eV on average and 0.10 at most with a thicker slab (9 holes, in PBEsol); by 0.01 eV on average and 0.08 at most with a finer k-mesh (15 holes, in PBEsol); by 0.03 eV on average and 0.13 at most with a cutoff of 600 eV and exact projectors (9 holes, in r²SCAN). Between our thin slabs of one compound, the distance of the substrate's own lines from each other varies by up to about 0.4 eV (0.7 in SrTiO₃). No shift of a surface species from a free molecule was checked against measurements, and such a one also has the error of the face's vacuum level. The lines are for this coverage, and include the field of the species in the other cells. In three PBEsol tests outside metals, a quarter of the coverage moved a line by 0.14 to 0.37 eV, or 14 to 27% of the species' change to the vacuum level. A line also depends on its structure: bonds 0.02 Å shorter moved one molecule's Hf 4f by 0.22 eV.", "substrate": {"about": "Its own lines are of a hole on one atom near the clean slab's middle, which is only 6 Å under its outermost atoms, moved by their initial-state shifts to the mean of that element's atoms there.", "binding_energy_eV": {"Si 2p3/2": {"r²SCAN": 103.64, "HSE06": 103.74, "PBEsol": 103.76}, "Ge 3d5/2": {"r²SCAN": 33.32, "HSE06": 33.42, "PBEsol": 33.37}}, "standard_deviation_of_those_atoms'_levels_in_r²SCAN_eV": {"Si": 0.15, "Ge": 0.1}, "electronic_permittivity_in_the_slab's_middle_in_r²SCAN": 12.5, "change_of_the_vacuum_level_from_the_clean_face's_in_r²SCAN_eV": 0.57}, "lines": [{"line": "Ti 2p3/2", "atom": "Ti1", "which_is": "Ti in Cl3Ti, bonded to 3 Cl, and to O of the surface", "atoms_like_it_with_itself": 1, "bond_lengths_ang": {"Cl": [2.18, 2.21, 2.21], "surface O": [1.74]}, "height_over_the_clean_face's_outermost_heavy_atom_ang": 1.5, "doubt": "Its energy was slow to settle, probably as electrons drifted into a level that the hole pulls down. So every functional's value may include some or all of that transfer, and a measured line may be split, or lie higher. ", "binding_energy_eV": {"r²SCAN": 461.26, "HSE06": 461.45, "PBEsol": 461.0}, "shifts": [{"from": "free TiCl4's Ti bonded to 4 Cl", "eV": {"r²SCAN": -3.69, "HSE06": -3.5, "PBEsol": -3.55}, "initial-state_part_in_r²SCAN_eV": -0.8, "final-state_part_in_r²SCAN_eV": -2.89}], "in_r²SCAN": {"bader_charge_without_and_with_the_hole_e": [2.06, 1.76], "species'_gain_of_bader_electrons_with_the_hole": 0.84, "correction_for_the_hole's_images_already_included_eV": 2.48}}, {"line": "Cl 2p3/2", "atom": "Cl2", "which_is": "Cl in Cl3Ti, bonded to Ti", "atoms_like_it_with_itself": 3, "bond_lengths_ang": {"Ti": [2.21]}, "hydrogen_bonds": ["accepted from O, 2.51 Å from the H"], "height_over_the_clean_face's_outermost_heavy_atom_ang": 1.7, "doubt": "Its energy was slow to settle, probably as electrons drifted into a level that the hole pulls down. So every functional's value may include some or all of that transfer, and a measured line may be split, or lie higher. ", "binding_energy_eV": {"r²SCAN": 203.86, "HSE06": 203.99, "PBEsol": 203.8}, "shifts": [{"from": "free TiCl4's Cl bonded to Ti", "eV": {"r²SCAN": -2.17, "HSE06": -2.07, "PBEsol": -2.23}, "initial-state_part_in_r²SCAN_eV": -0.65, "final-state_part_in_r²SCAN_eV": -1.52}], "in_r²SCAN": {"bader_charge_without_and_with_the_hole_e": [-0.56, 0.08], "species'_gain_of_bader_electrons_with_the_hole": 0.3, "range_of_the_like_atoms'_initial-state_shifts_from_this_one_eV": [-0.13, 0.04], "correction_for_the_hole's_images_already_included_eV": 2.92}}, {"line": "O 1s", "atom": "O3", "which_is": "surface O bonded to Si, and to Ti of the species", "atoms_like_it_with_itself": 1, "bond_lengths_ang": {"Si": [1.67], "species Ti": [1.74]}, "height_over_the_clean_face's_outermost_heavy_atom_ang": 0.0, "doubt": "Its energy was slow to settle, probably as electrons drifted into a level that the hole pulls down. So every functional's value may include some or all of that transfer, and a measured line may be split, or lie higher. ", "binding_energy_eV": {"r²SCAN": 536.04, "HSE06": 536.09, "PBEsol": 536.05}, "in_r²SCAN": {"bader_charge_without_and_with_the_hole_e": [-1.32, -0.83], "correction_for_the_hole's_images_already_included_eV": 2.72}}], "agreement_of_the_functionals": {"shifts_whose_sign_they_agree_on": 2, "shifts_whose_sign_they_disagree_on": 0, "their_mean_span": "0.17 eV, or 6% of the shifts' mean size"}, "clean_face's_top_atoms'_binding_energies_in_r²SCAN_eV": ["O bonded to H and Si, 0.0 Å deep: 536.54"], "structure": {"about": "In Å, with z along the outward normal. The atoms with lines are numbered, and the rest of the species and the slab's nearest atoms follow.", "cell_ang": [[11.067, 0.0, 0.0], [0.0, 11.067, 0.0], [0.0, 0.0, 24.0]], "atoms": ["Ti1 0.00 0.00 0.00", "Cl2 -0.40 -2.17 0.18", "O3 -0.65 0.56 -1.52", "Cl -0.95 1.10 1.63", "Cl 2.18 0.38 -0.03", "Si -1.06 1.02 -3.07", "H 4.35 0.41 -1.10", "H -0.13 -4.30 -1.12", "H 2.34 -2.55 -1.55", "Ge -1.94 -0.83 -4.30", "O 5.23 0.55 -1.45", "Ge 0.81 1.96 -4.22", "O -0.52 -5.08 -1.53", "Ge -2.79 2.75 -3.02", "H -3.38 -2.05 -1.54", "H 2.15 3.48 -1.56", "H -3.17 3.08 -1.57"]}, "run_times": ["the ground state of a slab in VASP, in PBEsol and then r²SCAN, with its answer to a field (87 atoms): 4,065 s on 16 vCPUs (Intel Xeon).", "the ground state of a slab in VASP, in PBEsol and then r²SCAN and then HSE06 (87 atoms): 1,694 s on 16 vCPUs (AMD EPYC).", "a core hole of a slab in VASP, in PBEsol and then r²SCAN, 3 runs (87 atoms): 535 to 1,053 s each on 16 vCPUs (Intel Xeon).", "a core hole of a slab in VASP, in PBEsol and then r²SCAN and then HSE06, 3 runs (87 atoms): 1,153 to 1,601 s each on 16 vCPUs (AMD EPYC, Intel Xeon).", "a core hole of a slab in VASP, in r²SCAN (87 atoms): 536 s on 16 vCPUs (Intel Xeon).", "a core hole of a slab in VASP, in r²SCAN and then HSE06 (87 atoms): 2,377 s on 16 vCPUs (AMD EPYC)."]}